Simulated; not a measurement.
{"material": "amorphous SiO₂/largely crystalline HfO₂ with an oxide layer of 75% Mo and 25% Ti", "family": "dipole layers between amorphous silica and largely crystalline hafnia", "design": {"dopant": "Mo", "codopant": "Ti", "share": 25}, "added_cations_1e14_per_cm2": {"Mo": 5.44, "Ti": 1.81}, "method": "Learned potentials made this structure. NEP89 quenched the two films, and PET-MAD relaxed them, and then, with every mass set to 25 u, melted the middle of the stack at 5000 K, held it at 3200 K for 4.5 ps, cooled it to 1400 K in 9 ps and then to 100 K, and relaxed it. r²SCAN at 500 eV (PAW, Γ point, dipole correction) then relaxed it for up to 12 steps, towards 0.12 eV/Å. Atoms tagged 0 stayed where the potentials put them, and those tagged 2 moved as one body. The undoped stacks' and crystalline oxides' values were calculated beforehand in the DFT code, with the same PAW files. A threshold shift is the vacuum step of a blank, which is the same stack with a layer of HfO₂, less this stack's.", "check_against_measurements": "This method missed its check: for six elements, differences between mean shifts were 0.32 V off, where 0.25 was allowed and predicting no change gives 0.44. That supports a large change's direction, and not its size. The other quantities are unchecked. No measured shift was compared for Mo. Measured with Ti alone, in other stacks: about +0.25 V for 1 nm of its oxide (Maeng et al., Applied Physics Letters 96, 082905, 2010).", "limits": "There is no silicon channel, gate metal or fixed charge, and the layer was put at the interface by hand. The potentials have no explicit long-range electrostatics. PET-MAD's energies favour large dipoles more than r²SCAN's do, so it probably exaggerates differences between layers. The slab's free faces can set its gap. The melt's height is fixed by an assumed volume for each oxide, which the added thickness mostly repeats.", "note": "This is one small glass. Its step scatters from glass to glass by 0.6 to 1.2 V, depending on the layer, so only the mean of many is a prediction. A state's shares are as the DFT code divides it among the atoms, and another division would give other shares.", "zero_of_the_shifts": "The blank only adds HfO₂ to HfO₂, which should shift nothing, yet its vacuum step lies 0.26 ± 0.05 V from that of the stack with no layer, for an unknown cause. So the zero of these shifts is unsure by about that much, and those from the blank were mostly more negative than the measured ones.", "threshold_shift_of_all_cells_V": {"mean": -0.298, "standard_error": 0.073, "cells": 119, "mean_from_the_stack_with_no_layer": -0.015}, "r2SCAN": {"vacuum_step_hafnia_less_silica_eV": -0.082, "slab_gap_eV": 1.431, "highest_filled_state_shares": {"Si": 0.0, "O": 0.96, "Hf": 0.04, "Mo": 0.0, "Ti": 0.0}, "lowest_empty_state_shares": {"Si": 0.0, "O": 0.39, "Hf": 0.03, "Mo": 0.56, "Ti": 0.03}, "threshold_shift_V": -1.31, "largest_force_left_eV_per_angstrom": 0.083, "dopants": {"Mo": {"effective_coordination_number": 4.11, "oxygen_bond_angstrom": 1.793, "share_of_its_oxygens_on_Si": 0.04, "share_of_its_oxygens_on_Hf": 0.54}, "Ti": {"effective_coordination_number": 4.37, "oxygen_bond_angstrom": 1.845, "share_of_its_oxygens_on_Si": 0.11, "share_of_its_oxygens_on_Hf": 0.44}}, "Si_O_Si_bridges": 47, "oxygens_on_one_Si": 2, "O_O_bonds": 0}, "structure_from_the_learned_potentials": {"cell_angstrom": [10.5, 10.5, 30.0], "elements": "Si O O O O O O O O O Si Si O Si O O O O O Si O O Si Si Si O O Si O O O O O Si Si Si Si O O O Si O Si O O Si O Si O O O O O O O Si Si O O Si O Si Si O O Si O O O O O Si Hf Hf O Hf Hf O O O Hf O Hf O O O O O O O O O O O Hf Hf O O O O O O O O O O O Hf O O O Hf O Hf Hf O Hf O O Hf O Hf Hf O O Hf O O Hf O O Hf Hf O Hf O O O Hf O Hf O O Hf O O Mo O Mo O O O O Ti O Mo O O O O O O O O O O O O Ti O Mo Mo Mo O", "tags": "010010000000111110100001100110100011110101010110101010110010011000011110111212122212222222211122112221121221121212111212122211122111212111121221111111111111111111111111111111", "positions_angstrom": [[1.001, 0.464, 6.075], [0.764, 9.101, 9.734], [0.733, 9.462, 5.449], [10.414, 1.648, 5.734], [2.788, 8.661, 11.46], [9.079, 9.995, 8.413], [3.467, 5.588, 7.288], [7.79, 6.24, 5.087], [2.524, 7.428, 5.462], [0.857, 7.606, 7.4], [3.625, 1.691, 6.539], [9.263, 5.832, 5.67], [9.45, 1.382, 12.437], [4.095, 9.599, 11.472], [5.918, 1.903, 12.258], [6.668, 4.173, 11.455], [7.233, 6.7, 11.438], [1.061, 4.887, 7.637], [0.81, 10.231, 12.049], [0.24, 6.236, 8.03], [2.949, 3.075, 7.026], [9.174, 3.035, 7.767], [0.988, 7.881, 5.798], [7.818, 5.252, 11.0], [2.231, 3.637, 11.024], [4.939, 6.402, 5.139], [7.831, 2.153, 5.709], [0.242, 1.169, 11.486], [0.136, 6.296, 9.618], [4.55, 7.909, 7.22], [5.203, 2.152, 9.827], [6.599, 3.22, 7.767], [0.977, 0.293, 7.681], [2.572, 4.368, 7.9], [6.378, 2.656, 10.889], [0.07, 10.317, 8.913], [0.23, 5.995, 11.205], [7.437, 9.05, 10.277], [10.41, 6.859, 5.078], [5.366, 8.643, 11.868], [3.802, 6.824, 6.254], [7.738, 2.367, 10.023], [9.294, 2.764, 6.143], [8.009, 4.87, 9.416], [5.089, 1.95, 5.871], [6.391, 7.92, 10.82], [2.637, 3.919, 9.47], [7.906, 3.385, 8.744], [1.242, 2.428, 11.491], [3.947, 0.714, 7.773], [3.827, 0.407, 12.423], [9.305, 6.053, 7.294], [10.371, 1.042, 9.937], [6.349, 5.993, 7.249], [1.477, 4.996, 11.524], [4.316, 1.946, 12.609], [7.565, 9.588, 8.743], [6.233, 4.165, 5.313], [0.48, 7.484, 11.844], [6.339, 5.727, 5.643], [6.504, 0.295, 8.517], [5.019, 0.746, 8.996], [1.191, 8.837, 11.28], [2.498, 0.951, 5.628], [7.126, 8.416, 7.724], [6.422, 2.822, 6.18], [9.533, 4.225, 5.418], [9.328, 5.269, 11.646], [5.602, 7.278, 9.545], [3.605, 3.131, 11.738], [4.412, 10.137, 9.993], [5.906, 7.376, 7.955], [3.604, 0.585, 16.893], [1.756, 3.489, 20.718], [9.929, 7.0, 20.38], [8.74, 7.012, 24.494], [6.999, 7.077, 18.236], [1.737, 8.266, 22.909], [3.421, 9.651, 21.292], [1.74, 0.291, 23.104], [3.489, 9.678, 23.393], [5.239, 8.266, 22.911], [6.77, 10.425, 18.564], [10.492, 5.862, 24.917], [3.489, 3.055, 24.864], [8.74, 5.539, 23.108], [10.489, 8.302, 24.866], [5.238, 3.015, 22.908], [6.985, 3.054, 24.863], [6.989, 8.304, 24.869], [3.491, 0.615, 24.918], [6.956, 9.212, 21.371], [5.576, 5.448, 18.377], [0.046, 9.689, 21.184], [3.49, 4.427, 23.393], [10.489, 9.677, 23.396], [5.594, 0.472, 20.132], [8.179, 8.679, 18.769], [10.49, 3.054, 24.862], [6.988, 0.615, 24.922], [1.74, 3.017, 22.908], [3.675, 4.172, 21.29], [0.619, 1.74, 20.389], [3.49, 5.864, 24.92], [4.327, 6.929, 20.624], [8.738, 8.266, 22.911], [5.241, 0.29, 23.104], [1.849, 10.498, 20.294], [10.12, 8.398, 16.762], [5.238, 5.541, 23.104], [2.98, 1.701, 20.894], [6.989, 9.677, 23.398], [0.266, 0.022, 18.313], [1.741, 7.011, 24.491], [4.857, 2.033, 21.06], [5.228, 3.229, 19.547], [8.787, 8.867, 20.681], [8.738, 0.29, 23.108], [6.956, 4.365, 21.286], [5.24, 1.762, 24.491], [10.445, 4.381, 21.186], [8.739, 1.762, 24.493], [5.239, 7.012, 24.494], [6.988, 5.865, 24.918], [8.145, 1.286, 17.467], [5.082, 8.701, 20.735], [8.301, 0.364, 19.938], [10.49, 0.614, 24.918], [1.74, 1.764, 24.491], [8.608, 3.366, 19.252], [8.642, 5.852, 18.388], [8.649, 5.041, 20.311], [6.988, 4.428, 23.393], [8.424, 2.128, 14.85], [10.49, 4.427, 23.392], [5.618, 8.674, 18.762], [3.542, 2.689, 16.805], [7.904, 6.911, 16.255], [5.326, 5.293, 20.413], [1.742, 5.542, 23.101], [5.233, 3.464, 17.6], [3.485, 8.305, 24.863], [8.738, 3.016, 22.909], [9.556, 1.658, 19.197], [1.989, 5.673, 20.081], [10.265, 2.516, 17.318], [9.576, 6.339, 16.429], [1.692, 1.199, 16.337], [0.963, 6.861, 19.396], [1.868, 3.476, 18.679], [4.058, 2.474, 14.135], [2.187, 9.264, 16.452], [7.077, 6.63, 20.241], [8.898, 0.584, 13.958], [2.986, 0.192, 18.658], [3.481, 4.154, 14.827], [9.344, 4.478, 16.115], [5.71, 7.68, 14.645], [4.588, 10.195, 15.219], [0.65, 6.262, 17.711], [5.483, 1.271, 17.521], [1.748, 8.408, 19.388], [6.996, 3.61, 16.698], [4.7, 4.788, 15.912], [7.408, 10.013, 13.859], [1.802, 4.178, 15.568], [10.304, 6.538, 14.92], [3.429, 5.252, 13.569], [1.598, 2.958, 17.013], [10.147, 10.464, 15.077], [0.57, 9.872, 16.65], [6.106, 9.274, 15.002], [8.567, 2.825, 16.494], [6.821, 9.335, 16.605]]}, "structure_after_r2SCAN": {"cell_angstrom": [10.5, 10.5, 30.0], "elements": "Si O O O O O O O O O Si Si O Si O O O O O Si O O Si Si Si O O Si O O O O O Si Si Si Si O O O Si O Si O O Si O Si O O O O O O O Si Si O O Si O Si Si O O Si O O O O O Si Hf Hf O Hf Hf O O O Hf O Hf O O O O O O O O O O O Hf Hf O O O O O O O O O O O Hf O O O Hf O Hf Hf O Hf O O Hf O Hf Hf O O Hf O O Hf O O Hf Hf O Hf O O O Hf O Hf O O Hf O O Mo O Mo O O O O Ti O Mo O O O O O O O O O O O O Ti O Mo Mo Mo O", "tags": "010010000000111110100001100110100011110101010110101010110010011000011110111212122212222222211122112221121221121212111212122211122111212111121221111111111111111111111111111111", "positions_angstrom": [[1.001, 0.464, 6.075], [0.787, 9.114, 9.738], [0.733, 9.462, 5.449], [10.414, 1.648, 5.734], [2.811, 8.684, 11.469], [9.079, 9.995, 8.413], [3.467, 5.588, 7.288], [7.79, 6.24, 5.087], [2.524, 7.428, 5.462], [0.857, 7.606, 7.4], [3.625, 1.691, 6.539], [9.263, 5.832, 5.67], [9.631, 1.487, 12.611], [4.117, 9.626, 11.503], [5.941, 1.91, 12.261], [6.671, 4.182, 11.445], [7.244, 6.704, 11.424], [1.061, 4.887, 7.637], [0.818, 10.214, 12.069], [0.24, 6.236, 8.03], [2.949, 3.075, 7.026], [9.174, 3.035, 7.767], [0.988, 7.881, 5.798], [7.828, 5.256, 10.999], [2.289, 3.64, 11.031], [4.939, 6.402, 5.139], [7.831, 2.153, 5.709], [0.285, 1.172, 11.528], [0.148, 6.292, 9.616], [4.55, 7.909, 7.22], [5.199, 2.167, 9.824], [6.599, 3.22, 7.767], [0.977, 0.293, 7.681], [2.572, 4.368, 7.9], [6.374, 2.663, 10.891], [0.066, 10.326, 8.932], [0.251, 5.982, 11.203], [7.437, 9.05, 10.272], [10.41, 6.859, 5.078], [5.383, 8.655, 11.874], [3.802, 6.824, 6.254], [7.735, 2.369, 10.023], [9.294, 2.764, 6.143], [8.017, 4.869, 9.414], [5.089, 1.95, 5.871], [6.391, 7.924, 10.822], [2.694, 3.948, 9.474], [7.906, 3.385, 8.744], [1.342, 2.378, 11.406], [3.947, 0.714, 7.773], [3.855, 0.428, 12.465], [9.305, 6.053, 7.294], [10.316, 1.009, 9.998], [6.349, 5.993, 7.249], [1.492, 4.976, 11.527], [4.354, 1.97, 12.678], [7.565, 9.588, 8.743], [6.233, 4.165, 5.313], [0.514, 7.471, 11.834], [6.339, 5.727, 5.643], [6.504, 0.295, 8.517], [5.02, 0.754, 9.003], [1.214, 8.837, 11.285], [2.498, 0.951, 5.628], [7.126, 8.416, 7.724], [6.422, 2.822, 6.18], [9.533, 4.225, 5.418], [9.342, 5.273, 11.639], [5.601, 7.286, 9.543], [3.643, 3.169, 11.811], [4.416, 10.163, 10.017], [5.906, 7.376, 7.955], [3.841, 0.498, 17.242], [2.035, 3.43, 21.069], [10.197, 6.958, 20.76], [8.992, 6.938, 24.839], [7.24, 7.008, 18.621], [1.988, 8.192, 23.254], [3.706, 9.59, 21.64], [1.991, 0.217, 23.449], [3.741, 9.604, 23.738], [5.49, 8.192, 23.256], [7.038, 10.376, 18.892], [10.744, 5.788, 25.262], [3.741, 2.981, 25.21], [8.991, 5.465, 23.453], [10.741, 8.228, 25.211], [5.489, 2.941, 23.253], [7.237, 2.98, 25.209], [7.24, 8.23, 25.214], [3.742, 0.541, 25.263], [7.215, 9.16, 21.705], [5.832, 5.377, 18.69], [0.304, 9.665, 21.521], [3.741, 4.353, 23.738], [10.741, 9.602, 23.741], [5.856, 0.41, 20.453], [8.45, 8.608, 19.12], [10.742, 2.979, 25.207], [7.24, 0.54, 25.268], [1.991, 2.942, 23.253], [3.941, 4.121, 21.629], [0.924, 1.699, 20.663], [3.742, 5.79, 25.265], [4.594, 6.869, 20.903], [8.99, 8.192, 23.256], [5.493, 0.216, 23.449], [2.136, 10.446, 20.699], [10.323, 8.397, 16.956], [5.49, 5.467, 23.45], [3.27, 1.647, 21.297], [7.24, 9.603, 23.743], [0.451, -0.054, 18.565], [1.992, 6.937, 24.836], [5.147, 1.973, 21.398], [5.442, 3.158, 19.848], [9.044, 8.829, 21.034], [8.99, 0.216, 23.454], [7.198, 4.267, 21.614], [5.492, 1.688, 24.837], [10.693, 4.296, 21.506], [8.991, 1.688, 24.838], [5.49, 6.938, 24.839], [7.239, 5.791, 25.263], [8.452, 1.242, 17.78], [5.351, 8.635, 21.078], [8.557, 0.31, 20.269], [10.742, 0.54, 25.264], [1.992, 1.689, 24.836], [8.851, 3.303, 19.554], [8.925, 5.826, 18.769], [8.902, 4.958, 20.669], [7.239, 4.354, 23.738], [8.882, 2.281, 15.187], [10.742, 4.353, 23.737], [5.896, 8.624, 19.077], [3.827, 2.583, 17.009], [8.11, 6.86, 16.644], [5.561, 5.209, 20.736], [1.994, 5.467, 23.446], [5.466, 3.394, 17.904], [3.737, 8.231, 25.208], [8.99, 2.942, 23.254], [9.817, 1.595, 19.542], [2.22, 5.605, 20.42], [10.584, 2.475, 17.724], [9.815, 6.404, 16.83], [1.941, 1.139, 16.663], [1.23, 6.85, 19.784], [2.306, 3.423, 19.014], [4.153, 2.447, 14.226], [2.415, 9.205, 16.806], [7.325, 6.542, 20.604], [9.222, 0.758, 14.234], [3.194, 0.194, 19.016], [3.695, 4.08, 15.103], [9.641, 4.475, 16.657], [6.207, 7.844, 14.738], [4.823, 10.17, 15.528], [0.906, 6.352, 18.066], [5.729, 1.199, 17.85], [2.039, 8.381, 19.811], [7.239, 3.507, 17.021], [4.965, 4.688, 16.148], [7.652, 10.328, 14.188], [2.06, 4.131, 15.933], [10.451, 6.382, 15.269], [3.569, 5.194, 13.862], [1.898, 2.909, 17.378], [10.459, 10.481, 15.27], [0.812, 9.872, 16.908], [6.428, 9.416, 15.288], [8.875, 2.849, 16.903], [7.137, 9.361, 16.889]]}, "run_times": ["melt and quench of 2 cells with the learned potential PET-MAD, 64 runs (174 atoms): 2,381 to 6,620 s each on 4 vCPUs (AMD EPYC, Intel Xeon).", "r²SCAN relaxation, 127 runs (174 atoms): 99 to 1,526 s each on 16 vCPUs (AMD EPYC, Intel Xeon).", "HSE06 single point, 4 runs (174 atoms): 614 to 946 s each on 16 vCPUs (AMD EPYC, Intel Xeon)."]}